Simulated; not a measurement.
{"formula": "CsNaTiBr6", "space_group": "P312", "property": "electric field gradients and quadrupole couplings", "method": {"name": "r²SCAN+rVV10", "program": "dft", "known_error": "In our tests on 74 crystals, 83 quadrupole couplings of various elements lay typically 10% from the measured ones, and within 25% four times in five, though small ones can be far off."}, "notes": ["The gradients are for atoms at rest. Vzz is the tensor's principal value of largest size. A coupling is the size of eQVzz/h, for the isotope's tabulated quadrupole moment Q (Stone, IAEA, INDC(NDS)-0833, 2021).", "The remaining notes are on the crystal's structure and ground state.", "The gap of a halide in r²SCAN+rVV10 is typically 25 to 35% too narrow, by our tests."], "values": {"sites": {"Cs": {"Vzz_1e21_V_per_m2": -4.81, "asymmetry": 0.0, "isotope": "133Cs", "quadrupole_coupling_size_MHz": 0.399, "highest_NQR_line_MHz": 0.085}, "Na": {"Vzz_1e21_V_per_m2": 0.24, "asymmetry": 0.0, "isotope": "23Na", "quadrupole_coupling_size_MHz": 0.614, "highest_NQR_line_MHz": 0.307}, "Ti": {"Vzz_1e21_V_per_m2": -0.3, "asymmetry": 0.0, "isotope": "49Ti", "quadrupole_coupling_size_MHz": 1.76, "highest_NQR_line_MHz": 0.378}, "Br": {"Vzz_1e21_V_per_m2": 20.7, "asymmetry": 0.06, "Vzz_axis": "towards a neighbouring Ti", "isotope": "79Br", "quadrupole_coupling_size_MHz": 154, "highest_NQR_line_MHz": 77.2}}}, "structure": {"cell": {"a": 7.1, "c": 7.784}, "sites": [["Cs", "1a", 0, 0, 0], ["Na", "1d", "1/3", "2/3", 0.5], ["Ti", "1f", "2/3", "1/3", 0.5], ["Br", "6l", 0.3854, 0.0396, 0.6889]], "relaxed_in": "r²SCAN+rVV10", "starting_structure": "a calculated one from the Alexandria database"}, "ground_state": {"method": "r²SCAN+rVV10", "program": "dft", "energy_above_hull_meV_per_atom": 83, "magnetic_order": "none"}, "notes_on_the_results": {"notes": ["Among the atoms of Br, Vzz lies along 6 different directions.", "By Löwdin's projections, Br's p orbital along the axis of Vzz holds 1.68 electrons, and the two across it 1.87 each on average. These counts move charge from anions to cations, so they compare only between sites with like neighbours, and to about 0.03 electron. In our tests an imbalance of under 0.2 electron followed the gradient poorly."]}, "run_times": {"this_property": ["r²SCAN+rVV10 single point with electric field gradients (9 atoms, 150 k-points): 37 s on 4 vCPUs (Intel Xeon).", "r²SCAN+rVV10 single point (9 atoms, 150 k-points): 45 s on 4 vCPUs (Intel Xeon).", "Together these used 5.5 vCPU-minutes."]}}